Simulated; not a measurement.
{"formula": "TmPdGa2", "space_group": "Cmcm", "property": "surface energy and work function", "of": {"face": "(0 1 0)", "termination": "Tm, with 2 Ga at 0.40 Å beneath it as cut"}, "method": {"name": "r²SCAN on a slab", "program": "our DFT code", "known_error": "In our r²SCAN tests, work functions were 0.2 eV too low on average and up to 0.7 (37 faces of 16 crystals), and five elements' mean surface energies within 21% of measurement; compounds' are untested."}, "notes": ["The surface stress is rough: in our test on one face of a metal, it went from 0.8 to 1.9 N/m with the mesh and the thickness.", "The cut breaks 28.1 Tm–Ga (3.32 Å), 7.0 Ga–Ga (2.64 Å) and 7.0 Tm–Pd (2.88 Å) bonds per nm², for the two new faces together.", "The slab is bare and stoichiometric. A learned potential (PET-OMat) chose its cut and starting positions, from which r²SCAN relaxed it. A reconstruction may have been missed, and no other thickness was tried.", "The remaining notes are on the crystal's structure and ground state.", "Tm is calculated as trivalent, with its 4f electrons held in the core, so their moment and levels are left out. Its PAW file is pslibrary's, regenerated with an added f projector that was set by agreement with VASP."], "structure": {"cell": {"a": 4.36, "b": 9.983, "c": 6.539}, "sites": [["Tm", "4c", 0, 0.0874, 0.25], ["Pd", "4c", 0, 0.7987, 0.25], ["Ga", "8f", 0, 0.3726, 0.0535]], "relaxed_in": "r²SCAN", "starting_structure": "a measured one from the Crystallography Open Database", "slab": {"atoms": 24, "thickness_A": 15.0, "surface_cell": {"a": 4.36, "b": 6.54, "gamma": 90.0}}}, "values": {"surface_energy_J_per_m2": 1.31, "work_function_eV": 3.55, "tensile_surface_stress_averaged_over_directions_N_per_m": 0.8, "outer_atoms_move_out_from_slab_middle_A": {"Tm": -0.16}}, "ground_state": {"method": "r²SCAN", "program": "our DFT code", "energy_above_hull_meV_per_atom": 0, "magnetic_order_without_4f_moments": "none"}, "notes_on_the_results": {"notes": ["Another cut of this face gives 1.28 J/m²."]}, "run_times": {"this_property": ["The learned potential PET-OMat, first guess at the structure, which DFT may not use (8 atoms): 9 s on 4 vCPUs (AMD EPYC).", "The learned potential PET-OMat, screening and relaxations of candidate slabs, 3 runs (at most 112 atoms): from 38 s (1 face) to 2.5 min (13 faces) on 16 vCPUs (AMD EPYC), summing to 4.0 min.", "Our DFT code, r²SCAN relaxation in a fixed cell, 5 runs (cell with vacuum): from 33 s (24 atoms, 54 k-points, 5 steps) to 69 s (24 atoms, 42 k-points, 5 steps) on 16 vCPUs (Intel Xeon), summing to 4.0 min.", "Our DFT code, r²SCAN single point, 8 runs: from 19 s (8 atoms, 1,521 k-points) to 89 s (24 atoms, 117 k-points, cell with vacuum) on 16 vCPUs (Intel Xeon), summing to 7.1 min.", "Together these used 4.0 vCPU-hours.", "These runs were for 5 cuts of its faces together."]}}